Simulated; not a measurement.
{"formula": "C8H17N3O5", "space_group": "P2_1", "property": "band gap", "method": {"name": "HSE06, without phonons or spin–orbit coupling, but for the values that name the coupling", "program": "dft", "known_error": "In our tests on crystals of molecules or rare-gas atoms, HSE06's gap was 2 to 4.6 eV narrower than our G₀W₀'s and 3.8 narrower than one measured band gap, though 0.3 above one edge of absorption."}, "notes": ["HSE06's band edges were sought on its k-mesh, at points where the ground state's bands lie at or near their edges, and where its own levels pointed to a narrower gap. So a place that symmetry doesn't fix is usually taken from those bands, and is only rough.", "Coordinates of k are in the reciprocal axes of the conventional cell."], "values": {"band_gap_eV": 6.42, "gap_type": "indirect", "valence_top_at": "zone-boundary point k = (0, 0.5, 0.5)", "conduction_bottom_at": "near k = (0.2, 0, 0.2)", "least_direct_gap_eV": 6.5, "least_direct_gap_at": "zone-boundary point k = (0, 0, 0.5)", "band_gap_with_spin_orbit_eV": 6.41}, "structure": {"cell": {"a": 10.041, "b": 4.69, "c": 11.891, "beta": 102.26}, "sites": [["C", "2a", 0.1153, 0, 0.1369], ["C", "2a", 0.1963, 0.1177, 0.8124], ["C", "2a", 0.2378, 0.8319, 0.2035], ["C", "2a", 0.261, 0.0106, 0.3977], ["C", "2a", 0.2901, 0.901, 0.7754], ["C", "2a", 0.3334, 0.2131, 0.4914], ["C", "2a", 0.3333, 0.7517, 0.1244], ["C", "2a", 0.3509, 0.9666, 0.6712], ["H", "2a", -0.0041, 0.5429, 0.5797], ["H", "2a", 0.0479, 0.0579, 0.1941], ["H", "2a", 0.0582, 0.8696, 0.0671], ["H", "2a", 0.1066, 0.6984, 0.5254], ["H", "2a", 0.1094, 0.1629, 0.7426], ["H", "2a", 0.1497, 0.1939, 0.1006], ["H", "2a", 0.1568, 0.0316, 0.8842], ["H", "2a", 0.2013, 0.6329, 0.2345], ["H", "2a", 0.2119, 0.2888, 0.6122], ["H", "2a", 0.2331, 0.7044, 0.7513], ["H", "2a", 0.2494, 0.3155, 0.8417], ["H", "2a", 0.3058, 0.4306, 0.4625], ["H", "2a", 0.3662, 0.747, 0.9411], ["H", "2a", 0.4003, 0.0886, 0.2991], ["H", "2a", 0.4435, 0.1929, 0.5025], ["H", "2a", 0.4615, 0.0144, 0.896], ["H", "2a", 0.4671, 0.6769, 0.8491], ["O", "2a", 0.0929, 0.5831, 0.5901], ["O", "2a", 0.157, 0.8768, 0.4084], ["O", "2a", 0.2837, 0.6009, 0.0385], ["O", "2a", 0.4475, 0.8218, 0.6539], ["O", "2a", 0.4549, 0.8407, 0.1475], ["N", "2a", 0.2917, 0.1677, 0.5986], ["N", "2a", 0.3103, 0.9915, 0.3029], ["N", "2a", 0.4046, 0.8319, 0.8727]], "relaxed_in": "r²SCAN+rVV10", "starting_structure": "a measured one from the Crystallography Open Database"}, "ground_state": {"method": "r²SCAN+rVV10", "program": "dft", "energy_above_hull_meV_per_atom": 105, "band_gap_eV": 5.15, "magnetic_order": "none"}, "notes_on_the_results": {"notes": ["The gap with spin–orbit coupling is HSE06's, less the 0.01 eV that the coupling takes from the gap in r²SCAN on this structure."]}, "run_times": {"this_property": ["HSE06 single point with band energies (66 atoms, 12 k-points, bands at 9 k-points): 53 s on 16 vCPUs (AMD EPYC).", "r²SCAN single point, 2 runs (66 atoms): 7 s (18 k-points) and 25 s (84 k-points) on 16 vCPUs (Intel Xeon).", "r²SCAN single point with band energies, 2 runs (66 atoms, 18 k-points): 15 s (bands at 26 k-points) and 34 s (bands at 62 k-points) on 16 vCPUs (AMD EPYC).", "r²SCAN+SOC single point with band energies (66 atoms, 18 k-points, with a search for the band edges over many further k-points): 2.2 min on 16 vCPUs (AMD EPYC).", "Together these used 71 vCPU-minutes.", "Of these, the runs added for a study of the band edges with spin–orbit coupling (methods run: r²SCAN, r²SCAN+SOC) used 57 vCPU-minutes.", "A calculation may also rest on runs that weren't added for it."]}}